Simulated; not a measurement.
{"formula": "Zr3RhPtAuZn3", "space_group": "P-6", "property": "electric field gradients and quadrupole couplings", "method": {"name": "r²SCAN", "program": "dft", "known_error": "These runs use's own PAW data, which differ from the ground state's."}, "notes": ["The gradients are for atoms at rest. Vzz is the tensor's principal value of largest size. A coupling is the size of eQVzz/h, for the isotope's tabulated quadrupole moment Q (Stone, IAEA, INDC(NDS)-0833, 2021).", "Spin–orbit coupling is left out, which can move the gradients at and beside Pt and Au. In our tests it moved some heavy elements' by next to nothing, and Bi's in Bi₂Se₃ by over half.", "We haven't compared a gradient at Pt with measurement, so the known error doesn't cover it."], "caution": "Some of these results are doubtful; see the notes after them.", "values": {"sites": {"Zr": {"Vzz_1e21_V_per_m2": 4.04, "asymmetry": 0.52, "isotope": "91Zr", "quadrupole_coupling_size_MHz": 17.2, "highest_NQR_line_MHz": 4.92}, "Rh": {"Vzz_1e21_V_per_m2": 15.3, "asymmetry": 0.0}, "Pt": {"Vzz_1e21_V_per_m2": 35.7, "asymmetry": 0.0}, "Au": {"Vzz_1e21_V_per_m2": 20.0, "asymmetry": 0.0, "Vzz_axis": "along c", "isotope": "197Au", "quadrupole_coupling_size_MHz": 264, "highest_NQR_line_MHz": 132}, "Zn": {"Vzz_1e21_V_per_m2": 2.74, "asymmetry": 0.79, "isotope": "67Zn", "quadrupole_coupling_size_MHz": 8.08, "highest_NQR_line_MHz": 2.21}}}, "structure": {"cell": {"a": 7.27, "c": 3.421}, "sites": [["Zr", "3j", 0.0671, 0.3262, 0], ["Rh", "1b", 0, 0, 0.5], ["Pt", "1d", "1/3", "2/3", 0.5], ["Au", "1e", "2/3", "1/3", 0], ["Zn", "3k", 0.3931, 0.3328, 0.5]], "relaxed_in": "r²SCAN", "starting_structure": "a calculated one from the Open Quantum Materials Database"}, "ground_state": {"method": "r²SCAN", "program": "dft", "energy_above_hull_meV_per_atom": 4, "magnetic_order": "none"}, "notes_on_the_results": {"notes": ["By Löwdin's projections in the DFT code, Au's d orbitals hold 9.66 electrons, and dxy + dx²−y² − (dxz + dyz)/2 − dz² is −0.06, with z along the axis of Vzz. These counts move charge from anions to cations, so they compare only between sites with like neighbours, and to about 0.03 electron. A positive imbalance makes Vzz more positive, but uneven p orbitals, which aren't counted, often outweigh it.", "The gradient at Pt is what is left of large parts that cancel.", "The gradient at Au is less sure than the known error says. Those of linear gold(I) were 11 to 38% too small, and those of square-planar gold(III) up to 1.9 mm/s off, most of all where the measured one is near zero.", "At Zr, Rh, Pt and Zn, a coarser mesh of k-points may change the gradient by up to a quarter, or by 0.04 × 10²¹ V/m² where it is small."]}, "run_times": {"this_property": ["r²SCAN single point with electric field gradients (9 atoms, 3,456 k-points): 2.5 min on 4 vCPUs (Intel Xeon).", "r²SCAN single point with electric field gradients on a coarser k-mesh as a check (9 atoms, 1,425 k-points): 57 s on 4 vCPUs (Intel Xeon).", "r²SCAN single point (9 atoms, 686 k-points): 40 s on 4 vCPUs (AMD EPYC).", "Together these used 17 vCPU-minutes."]}}